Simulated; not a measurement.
{"formula": "AuGaO2", "space_group": "R-3m", "property": "relaxed structure and formation energy", "method": {"name": "r²SCAN", "program": "dft", "known_error": "On oxides and halides in our tests, it missed measured formation enthalpies by 0.07 eV per atom and volumes by 1% on average. Its competing phases and elements may have used any of our builds. Put on one zero, their energies agreed within 0.13 meV per atom in nine of ten, but about one magnetic run in fifty ended in another state."}, "notes": ["A learned potential took the relaxation's first steps, and DFT finished it. No distortion of lower symmetry was looked for, except any that an order of spins or orbitals brings, so the crystal may be unstable against one.", "The values with spin–orbit coupling rest on a further run, with no atom moved. All the others leave it out.", "The hull is built from a list of measured and predicted phases of these elements, in the same method. Most of those were relaxed by a learned potential and then loosely by DFT, which in a few left the potential's cell as it was.", "In our tests the cohesive energies of 22 transition metals missed by 0.4 eV per atom on average, and a compound carries its elements' errors in proportion.", "The formation energy is relative to fcc Au, α-Ga and O₂ molecules."], "caution": "Some of these results are doubtful; see the notes after them.", "structure": {"cell": {"a": 3.003, "c": 18.48}, "sites": [["Au", "3a", 0, 0, 0], ["Ga", "3b", 0, 0, 0.5], ["O", "6c", 0, 0, 0.1132]], "relaxed_in": "r²SCAN", "before_relaxation": {"source": "a calculated one from the Open Quantum Materials Database", "space_group": "R-3m", "cell": {"a": 3.026, "c": 18.605}, "sites": [["Au", "3a", 0, 0, 0], ["Ga", "3b", 0, 0, 0.5], ["O", "6c", 0, 0, 0.1133]]}}, "values": {"formation_energy_eV_per_atom": -1.332, "energy_above_hull_meV_per_atom": 3, "cohesive_energy_eV_per_atom": 4.32, "band_gap_eV": 0.24, "gap_is_direct": false, "least_direct_gap_eV": 2.1, "density_g_per_cm3": 10.31, "volume_Å3_per_atom": 12.03, "magnetic_order": "none", "formation_energy_with_spin_orbit_eV_per_atom": -1.327, "band_gap_with_spin_orbit_eV": 0.19, "least_direct_gap_with_spin_orbit_eV": 1.85, "dimensions_of_bonding": 3, "is_polar": false, "nearest_neighbours_Å": {"Ga–O": 2.0, "Au–O": 2.09}, "neighbours": {"Au": "2 O at 2.09 Å (180° apart) and 6 Au at 3.00 Å", "Ga": "6 O at 2.00 Å [GaO₆ octahedron, angles 82 to 98°]", "O": "3 Ga at 2.00 Å and 1 Au at 2.09 Å"}, "shortest_distances_of_other_pairs_Å": {"Ga–Ga": 3.0, "Au–Ga": 3.53}, "lowest_mixture_of_other_formulas": [{"formula": "Ga2O3", "space_group": "C2/m", "share_of_atoms": 0.625, "formation_energy_eV_per_atom": -2.087, "structure_is_from": "the Materials Project"}, {"formula": "Au2O3", "space_group": "Fdd2", "share_of_atoms": 0.208, "formation_energy_eV_per_atom": -0.144, "structure_is_from": "the Materials Project"}, {"formula": "Au", "share_of_atoms": 0.167}], "energy_above_that_mixture_meV_per_atom": 3}, "notes_on_the_results": {"notes": ["With a gap as narrow as this crystal's, r²SCAN can put the wrong valley lowest, as it does in Ge.", "Through its 6 O, Ga shares edges with 6 Ga. That count leaves out Au.", "Another structure of this formula, one from the Materials Project in space group P6_3/mmc, is level with the crystal, and has nearly the same volume.", "The relaxed crystal is itself among the listed phases, one built by analogy.", "No moments survive from a start with parallel spins.", "The band gap is indirect, from the zone-boundary point k = (0, 0.5, 1) to Γ. The least direct gap lies at Γ. Here k is in the reciprocal axes of the conventional cell.", "In r²SCAN, a gap as narrow as this crystal's is often half the real one, or less."]}, "run_times": {"relaxation_and_ground_state": ["The learned potential PET-MAD, first guess at the structure, which DFT may not use (4 atoms): 13 s on 4 vCPUs (AMD EPYC).", "r²SCAN single point, 5 runs (4 atoms): from 5 s (256 k-points, light settings) to 7 s (256 k-points, spin-polarised, light settings) on 4 vCPUs (AMD EPYC), summing to 29 s.", "r²SCAN relaxation (4 atoms, 400 k-points, 5 steps): 8 s on 4 vCPUs (AMD EPYC).", "r²SCAN single point with band energies, 2 runs (4 atoms, 400 k-points): 7 s (bands at 28 k-points) and 8 s (bands at 267 k-points) on 4 vCPUs (AMD EPYC).", "r²SCAN+SOC single point with band energies (4 atoms, 256 k-points, bands at 10 k-points): 8 s on 4 vCPUs (AMD EPYC).", "Together these used 4.9 vCPU-minutes."]}}